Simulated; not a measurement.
{"material": "amorphous AlN", "defect": "Ge in place of Al", "method": "These results are calculated by density functional theory, in the hybrid HSE06 unless a key names another functional. The film is modelled by 6 periodic cells, with no surface, which were chosen from 12 for a low energy and a wide gap. First the learned potential PET-MAD-S 1.6 quenched them from the melt at about 100 K/ps, with springs to keep hot anions from pairing. r²SCAN then aged each by keeping whichever of over 100 local disturbances lowered it, and r²SCAN+rVV10 relaxed it to zero stress. Plain r²SCAN then relaxed its atoms once more. Each site is a random Al atom of a cell. The film only relaxes about the defect, and isn't melted or annealed with it, so an impurity that was there during growth may be bonded otherwise. Our plane-wave PAW DFT code relaxed each charge at fixed volume and spin, first in r²SCAN (500 eV) from distorted starts and from the neighbouring charges' structures, and then in HSE06 (450 eV) from the best of those, at the k-point (¼, ¼, ¼), with Γ too for the band edges. Spin–orbit coupling and zero-point motion are left out. Charged cells have Kumagai and Oba's correction, and vertical levels that of Gake et al., both in our own code, with the film's dielectric constants from perturbation theory in r²SCAN, at Γ in one to three of its cells.", "known_error": "In our tests, mostly on vacancies, H and main-group guests in oxides and nitrides, a site's thermodynamic level in HSE06 moved by 0.05 eV in VASP at the same structures (root mean square), by 0.2 in a cell four times as large, and by 0.2 with 60% more starts, which moved a mean of six sites by 0.1. Most hardly moved, and a few by 1 eV or more. Those starts moved HSE06's vertical levels by 0.4 eV, and formation energies in both HSE06 and r²SCAN by 0.2, apart from two sites in Si₃N₄. Where we compared them, HSE06's gaps of such cells lay from about 1.5 eV under measured ones (SiO₂ and AlN) to about 1 over (Nb₂O₅), so whether a level near an edge is in a real film's gap isn't settled.", "check_against_measurements": "We found no measured level of an identified defect in an amorphous nitride. In HSE06, eleven vertical levels in amorphous oxides were 0.9 eV from measured absorption, photoemission and detrapping energies (root mean square), which misses our bar of 0.6, though an absorption also has the attraction that these leave out. The error in a change was 1.2 eV, against 2.1 for predicting none. HSE06's thermodynamic levels in two silicate glasses failed against redox potentials in melts: under 80% of pairs were in order, and changes were worse than predicting none. A melt compensates each charge and these cells don't, and the errors follow the defect's charge, by about 1 eV for each unit.", "definitions": "A level is the Fermi level at which two relaxed charges are equal in energy, whatever barrier lies between them. A vertical level keeps the atoms of its first charge, and has no attraction between electron and hole. Each method's edges are its own highest filled and lowest empty levels of the same cell with nothing added. They can be tail states, and they and the film's own traps can lie on the miscoordinated atoms that a fast quench leaves. U is the level at which a charge gains an electron less that at which it loses one. It is given only at sites where every carrier is on or beside the defect, and the spin on the Ge changes in both steps with no bond between anions made or broken, so its mean needn't be the difference of the mean levels. A carrier counts as spread if under about half of it lies in a sphere of 15 atoms' volume. So small a cell can't hold a shallow, hydrogen-like state. A state with no unpaired electron is spin-restricted. Each method has its own state of each charge, which is the lowest that it found, except that one with a spread carrier has to be 0.7 eV lower to count, and one with a carrier trapped elsewhere 0.5 eV. Charges that weren't tried can be lower, as the film itself can trap further carriers. A bond is any contact within 0.45 Å of the covalent radii's sum that no third atom bridges at over 80°. Formation energies have the Fermi level at the method's own valence edge, and exchange atoms with Ge and fcc Al. They leave out what the glass itself gained, where undoing the defect shows a gain. If the Ge held all the change, its formal valence would be the charge plus 3. An atom's spin or share is that in its Voronoi cell.", "charges_tried": ["+1", "0", "−1"], "site": "3 of 6", "place_angstrom": [1.86, 9.56, 5.66], "bonds_of_the_Al_that_was_there_in_r2scan": "N at 1.80, N at 1.85, N at 1.87, N at 1.88 Å", "the_host_cells_atoms_by_number_of_bonds_in_r2scan": {"Al": {"4": 52, "5": 2}, "N": {"3": 3, "4": 48, "5": 3}}, "structure_before_relaxing_made_from_the_r2scan_host": {"lattice_angstrom": [[10.705, 0.008, -0.05], [0.007, 10.596, -0.036], [-0.052, -0.034, 10.426]], "positions_angstrom": {"Al1": [0.18, 5.6, 6.19], "Al2": [9.74, 8.95, 0.03], "Al3": [0.81, 7.41, 4.49], "Al4": [8.64, 6.79, 5.51], "Al5": [7.85, 10.58, 8.71], "Al6": [9.98, 5.23, 3.28], "Al7": [3.62, 3.82, 0.92], "Al8": [7.0, 4.4, 2.62], "Al9": [1.84, 9.58, 0.05], "Al10": [10.07, 8.92, 7.12], "Al11": [5.59, 8.86, 8.34], "Al12": [6.46, 2.64, 7.84], "Al13": [5.96, 7.33, 3.9], "Al14": [3.19, 8.7, 2.7], "Al15": [0.47, 6.68, 9.17], "Al16": [4.3, 9.15, 5.43], "Al17": [2.91, 1.41, 4.51], "Al18": [7.41, 5.04, 7.98], "Al19": [2.12, 4.31, 3.84], "Al20": [-0.01, 2.29, 3.28], "Al21": [10.33, 1.39, 9.77], "Al22": [5.8, 7.03, 6.64], "Al23": [6.03, 1.78, 0.34], "Al24": [9.73, 3.55, 8.34], "Al25": [4.44, 5.4, 8.62], "Al26": [6.27, 4.8, 10.29], "Al27": [8.94, 8.24, 2.96], "Al28": [2.64, 1.92, 9.81], "Al29": [7.32, 9.58, 5.58], "Al30": [3.19, 8.3, 8.06], "Al31": [1.85, 4.06, 8.41], "Al32": [8.57, 0.94, 3.85], "Al33": [0.53, 4.23, 0.77], "Al34": [9.81, 0.95, 6.47], "Al35": [3.13, 6.24, 6.01], "Al36": [1.28, 0.94, 7.89], "Al37": [5.68, 10.45, 3.06], "Al38": [5.76, 1.91, 4.73], "Al39": [8.4, 3.54, 5.39], "Al40": [3.64, 7.24, 0.07], "Al41": [3.62, 3.23, 6.63], "Al42": [4.62, 9.96, 0.2], "Al43": [8.93, 6.2, 0.75], "Al44": [4.25, 5.97, 2.02], "Al45": [0.58, 10.03, 2.76], "Al46": [4.13, 0.78, 7.37], "Al47": [8.62, 3.26, 1.11], "Al48": [0.91, 7.22, 1.64], "Al49": [5.06, 4.71, 4.13], "Al50": [3.23, 1.11, 2.06], "Al51": [6.83, 8.67, 0.51], "Al52": [8.11, 7.39, 8.66], "Al53": [8.48, 0.32, 1.46], "N54": [9.85, 3.17, 10.23], "N55": [0.58, 10.27, 6.71], "N56": [6.72, 3.4, 0.99], "N57": [0.59, 3.99, 2.74], "N58": [9.0, 1.91, 2.27], "N59": [4.45, 5.41, 0.15], "N60": [7.79, 5.81, 9.69], "N61": [6.46, 10.6, 1.27], "N62": [7.19, 8.9, 9.14], "N63": [4.9, 6.19, 5.27], "N64": [6.61, 1.32, 9.07], "N65": [4.46, 1.24, 3.45], "N66": [10.4, 7.02, 3.04], "N67": [0.54, 9.0, 1.15], "N68": [2.75, 3.11, 5.08], "N69": [5.2, 2.13, 6.54], "N70": [2.11, 7.81, 9.44], "N71": [4.82, 8.82, 3.64], "N72": [5.82, 8.92, 6.45], "N73": [8.43, 8.01, 1.15], "N74": [1.66, 8.97, 3.89], "N75": [5.11, 8.23, 0.43], "N76": [7.69, 7.96, 4.39], "N77": [6.9, 0.4, 4.43], "N78": [9.37, 5.09, 5.05], "N79": [5.91, 5.89, 2.78], "N80": [3.18, 10.01, 1.32], "N81": [4.1, 2.0, 0.57], "N82": [2.02, 3.67, 10.25], "N83": [10.42, 1.91, 7.93], "N84": [4.74, 7.16, 8.19], "N85": [9.12, 0.07, 10.19], "N86": [3.3, 0.11, 5.81], "N87": [2.81, 7.11, 1.82], "N88": [0.28, 5.02, 7.99], "N89": [6.64, 3.56, 4.31], "N90": [1.51, 1.14, 3.07], "N91": [8.14, 3.51, 7.27], "N92": [2.87, 8.1, 6.28], "N93": [10.35, 7.49, 5.97], "N94": [7.57, 6.6, 7.03], "N95": [9.39, 10.05, 2.99], "N96": [3.17, 4.89, 7.42], "N97": [8.66, 4.9, 2.04], "N98": [3.66, 4.38, 2.74], "N99": [1.35, 0.59, 9.76], "N100": [5.85, 4.27, 8.54], "N101": [9.58, 2.03, 4.94], "N102": [4.12, 9.98, 8.68], "N103": [2.76, 2.12, 7.95], "N104": [9.89, 8.01, 8.79], "N105": [0.11, 6.04, 0.43], "N106": [8.57, 10.18, 6.89], "N107": [1.65, 5.79, 4.98], "Ge108": [1.86, 9.56, 5.66]}}, "gap_in_hse06_ev": 3.42, "gap_in_r2scan_ev": 2.65, "levels": [{"charges": "+1/0", "above_valence_edge_in_hse06_ev": 3.02, "below_conduction_edge_in_hse06_ev": 0.41, "above_valence_edge_in_r2scan_ev": 2.33, "notes_on_hse06": ["Here a carrier lies mainly on the film's atoms beyond the defect's first neighbours at charge 0, in a trap that the film has anyway or that the defect made."]}, {"charges": "0/−1", "above_valence_edge_in_hse06_ev": 2.84, "below_conduction_edge_in_hse06_ev": 0.58, "above_valence_edge_in_r2scan_ev": 2.33, "notes_on_hse06": ["Here a carrier lies mainly on the film's atoms beyond the defect's first neighbours at charge 0 and −1, in a trap that the film has anyway or that the defect made."]}, {"charges": "+1/−1", "above_valence_edge_in_hse06_ev": 2.93, "below_conduction_edge_in_hse06_ev": 0.5, "above_valence_edge_in_r2scan_ev": 2.33, "notes_on_hse06": ["Here a carrier lies mainly on the film's atoms beyond the defect's first neighbours at charge −1, in a trap that the film has anyway or that the defect made."]}], "states_in_hse06": [{"charge": "+1", "unpaired_electrons": 0, "lowest_of_the_charges_tried_at_fermi_levels": "below 2.93 eV", "formation_energy_in_r2scan_ev": 1.88, "correction_included_in_hse06_ev": 0.27, "bonds_of_the_added_Ge": "N at 1.80, N at 1.84, N at 1.85, N at 1.86 Å", "unpaired_electrons_tried_in_either_method": [0], "starts": {"HSE06": 1, "r²SCAN": 7}, "largest_force_ev_per_angstrom": 0.026}, {"charge": "0", "unpaired_electrons": 1, "carriers": "some trapped elsewhere in the film", "formation_energy_in_r2scan_ev": 4.21, "bonds_of_the_added_Ge": "N at 1.80, N at 1.83, N at 1.85, N at 1.85 Å", "atoms_with_most_spin": [{"atom": "Al49", "spin": 0.33, "from_the_added_atom_angstrom": 6.0, "bonds": "N at 1.91, N at 1.99, N at 2.02, N at 2.24 Å"}, {"atom": "Al41", "spin": 0.17, "from_the_added_atom_angstrom": 4.7, "bonds": "N at 1.83, N at 1.93, N at 1.97, N at 2.06 Å"}], "other_minima": [{"uncorrected_energy_over_this_in_hse06_ev": 0.74, "unpaired_electrons": 1, "carriers": "on or beside the defect"}], "unpaired_electrons_tried_in_either_method": [1], "starts": {"HSE06": 3, "r²SCAN": 12}, "largest_force_ev_per_angstrom": 0.017, "relaxed_positions_of_atoms_that_moved_over_0.15_angstrom": {"Al41": [3.59, 3.29, 6.44], "Al49": [5.1, 4.72, 4.32], "N63": [4.95, 6.36, 5.28], "N68": [2.32, 2.97, 5.17]}}, {"charge": "−1", "unpaired_electrons": 0, "carriers": "some trapped elsewhere in the film", "lowest_of_the_charges_tried_at_fermi_levels": "above 2.93 eV", "formation_energy_in_r2scan_ev": 6.54, "correction_included_in_hse06_ev": 0.27, "bonds_of_the_added_Ge": "N at 1.80, N at 1.82, N at 1.85, N at 1.85 Å", "shortest_new_or_shortened_unbridged_contacts_between_the_films_cations": ["Al41–Al49 at 2.63 Å"], "trapped_pairs": [{"what": "a pair of electrons", "mainly_on": [{"atom": "Al49", "share": 0.27, "from_the_added_atom_angstrom": 5.9, "bonds": "N at 1.89, N at 1.99, N at 2.02, Al at 2.63 Å"}, {"atom": "Al41", "share": 0.16, "from_the_added_atom_angstrom": 4.9, "bonds": "N at 1.85, N at 1.95, N at 2.00, N at 2.35, Al at 2.63 Å"}, {"atom": "N68", "share": 0.1, "from_the_added_atom_angstrom": 4.1, "bonds": "Al at 1.78, Al at 1.85, Al at 1.85 Å"}]}], "unpaired_electrons_tried_in_either_method": [0, 2], "starts": {"HSE06": 1, "r²SCAN": 20}, "largest_force_ev_per_angstrom": 0.038, "relaxed_positions_of_atoms_that_moved_over_0.15_angstrom": {"Al7": [3.57, 3.77, 0.73], "Al11": [5.55, 8.9, 8.53], "Al22": [5.9, 7.21, 6.74], "Al31": [1.9, 3.93, 8.24], "Al41": [3.68, 3.42, 6.21], "Al42": [4.51, 10.16, 0.15], "Al44": [4.07, 5.72, 2.15], "Al49": [5.26, 4.79, 4.62], "N63": [5.02, 6.52, 5.34], "N68": [2.23, 2.94, 5.16], "N72": [5.84, 9.07, 6.57], "N75": [5.11, 8.43, 0.24], "N79": [5.72, 5.78, 2.92], "N81": [4.12, 1.87, 0.46], "N82": [1.99, 3.58, 10.11], "N89": [6.81, 3.57, 4.37], "N98": [3.3, 4.14, 2.45]}}]}